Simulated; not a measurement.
{"formula": "C16H12O2", "space_group": "P2_1", "property": "relaxed structure and formation energy", "method": {"name": "r²SCAN+rVV10", "program": "dft", "known_error": "On molecular and organic crystals with hydrogen in our tests, none with a Hubbard U, it put 14 formation energies 0.1 eV per atom below their measured enthalpies, and made volumes 5% too small, on average. Its competing phases and elements may have used any of our builds. Put on one zero, their energies agreed within 0.13 meV per atom in nine of ten, but about one magnetic run in fifty ended in another state."}, "notes": ["The hull is built from a list of measured and predicted phases of these elements, in the same method. Most of those were relaxed by a learned potential and then loosely by DFT, which in a few left the potential's cell as it was.", "The formation energy leaves out zero-point energy, which matters with so much hydrogen.", "The cohesive energy is relative to free atoms, and not to free molecules.", "An organic compound can lie far above the hull and still keep, since its bonds change only over high barriers.", "The groups are judged by their atoms' distances, and leave out bonds to metals.", "A label such as C1 counts that element's sites, in the structure's order.", "The formation energy is relative to graphite, H₂ molecules and O₂ molecules.", "Our list of phases has no other structure of this formula, so none was compared.", "In a crystal of molecules, the gap in r²SCAN+rVV10 was typically 35 to 45% narrower than by G₀W₀ in our tests."], "structure": {"cell": {"a": 8.292, "b": 5.852, "c": 11.686, "beta": 97.12}, "sites": [["C", "2a", 0.0136, 0, 0.1998], ["C", "2a", 0.0149, 0.1434, 0.9071], ["C", "2a", 0.0821, 0.81, 0.1535], ["C", "2a", 0.1408, 0.3106, 0.5337], ["C", "2a", 0.1545, 0.5172, 0.8153], ["C", "2a", 0.1833, 0.1631, 0.9242], ["C", "2a", 0.252, 0.3519, 0.8764], ["C", "2a", 0.257, 0.693, 0.77], ["C", "2a", 0.2506, 0.2613, 0.4441], ["C", "2a", 0.2684, 0.4233, 0.3588], ["C", "2a", 0.3353, 0.0554, 0.4414], ["C", "2a", 0.366, 0.3804, 0.2731], ["C", "2a", 0.4248, 0.4089, 0.875], ["C", "2a", 0.4345, 0.6421, 0.8173], ["C", "2a", 0.4339, 0.012, 0.3557], ["C", "2a", 0.4497, 0.174, 0.2702], ["H", "2a", 0.0431, 0.4965, 0.059], ["H", "2a", 0.0134, 0.3051, 0.4954], ["H", "2a", 0.088, 0.1295, 0.2469], ["H", "2a", 0.1573, 0.1881, 0.6044], ["H", "2a", 0.1621, 0.4831, 0.5678], ["H", "2a", 0.213, 0.7924, 0.1629], ["H", "2a", 0.2038, 0.5846, 0.3597], ["H", "2a", 0.2589, 0.0355, 0.9724], ["H", "2a", 0.3256, 0.9286, 0.5082], ["H", "2a", 0.3797, 0.5081, 0.2077], ["H", "2a", 0.4652, 0.7629, 0.8888], ["H", "2a", 0.4994, 0.851, 0.3566], ["O", "2a", 0.211, 0.8479, 0.7054], ["O", "2a", 0.46, 0.7912, 0.0862]], "relaxed_in": "r²SCAN+rVV10", "before_relaxation": {"source": "a measured one from the Crystallography Open Database", "space_group": "P2_1", "cell": {"a": 8.465, "b": 6.062, "c": 11.901, "beta": 95.78}, "sites": [["C", "2a", 0.0099, 0, 0.2009], ["C", "2a", 0.0216, 0.1635, 0.9074], ["C", "2a", 0.0738, 0.8182, 0.154], ["C", "2a", 0.1455, 0.2979, 0.5322], ["C", "2a", 0.1549, 0.5241, 0.8137], ["C", "2a", 0.1847, 0.1888, 0.9233], ["C", "2a", 0.2504, 0.3712, 0.8752], ["C", "2a", 0.2548, 0.6973, 0.7694], ["C", "2a", 0.2562, 0.2568, 0.4422], ["C", "2a", 0.2736, 0.4153, 0.3599], ["C", "2a", 0.3409, 0.0632, 0.4377], ["C", "2a", 0.3719, 0.3793, 0.2752], ["C", "2a", 0.4194, 0.4322, 0.8733], ["C", "2a", 0.4272, 0.6563, 0.8163], ["C", "2a", 0.4395, 0.0258, 0.3525], ["C", "2a", 0.456, 0.1844, 0.271], ["H", "2a", 0.0267, 0.5377, 0.0609], ["H", "2a", 0.0395, 0.3197, 0.4972], ["H", "2a", 0.0762, 0.1069, 0.2424], ["H", "2a", 0.1474, 0.1731, 0.582], ["H", "2a", 0.1794, 0.4271, 0.5747], ["H", "2a", 0.1867, 0.7969, 0.1636], ["H", "2a", 0.2166, 0.5519, 0.3617], ["H", "2a", 0.2504, 0.0833, 0.9662], ["H", "2a", 0.3318, 0.9521, 0.4942], ["H", "2a", 0.3816, 0.4907, 0.219], ["H", "2a", 0.4616, 0.7779, 0.8798], ["H", "2a", 0.4963, 0.889, 0.3504], ["O", "2a", 0.2079, 0.844, 0.7052], ["O", "2a", 0.4666, 0.8231, 0.0882]]}}, "values": {"formation_energy_eV_per_atom": -0.11, "energy_above_hull_meV_per_atom": 189, "cohesive_energy_eV_per_atom": 5.35, "band_gap_eV": 2.44, "gap_is_direct": false, "least_direct_gap_eV": 2.49, "density_g_per_cm3": 1.39, "volume_Å3_per_atom": 9.38, "magnetic_order": "none", "covalent_groups_of_non_metals_per_formula_unit": {"C16H12O2": 1}, "dimensions_of_bonding": 0, "is_polar": true, "nearest_neighbours_Å": {"C–H": 1.08, "C–O": 1.21, "C–C": 1.39}, "neighbours": {"C1, C2, C3, C6, C10, C11, C12 and C15": "1 H at 1.08 to 1.09 Å and 2 C at 1.39 to 1.40 Å (C–C–C 117 to 121°)", "C4": "3 H (2 at 1.09 and 1 at 1.10 Å) and 1 C at 1.50 Å", "C5, C7, C9 and C16": "3 C at 1.39 to 1.50 Å", "C8 and C13": "1 O at 1.21 to 1.22 Å and 2 C at 1.47 to 1.54 Å", "C14": "1 H at 1.10 Å and 3 C (1 at 1.50, 1 at 1.53 and 1 at 1.54 Å)", "H1, H2, H3, H4, H5, H6, H7, H8, H9, H10, H11 and H12": "1 C at 1.08 to 1.10 Å", "O1 and O2": "1 C at 1.21 to 1.22 Å"}, "lowest_mixture_of_other_formulas": [{"formula": "C", "share_of_atoms": 0.467}, {"formula": "CH4", "space_group": "I-43m", "share_of_atoms": 0.333, "formation_energy_eV_per_atom": -0.258, "structure_is_from": "the Materials Project"}, {"formula": "H2O", "space_group": "R-3", "share_of_atoms": 0.2, "formation_energy_eV_per_atom": -1.067, "structure_is_from": "the Materials Project"}], "energy_above_that_mixture_meV_per_atom": 189}, "measured": ["Measured at 293 K: a = 8.465 Å, b = 6.062 Å, c = 11.901 Å and β = 95.78° (Kolev et al., Acta Crystallographica C, 1992; COD 2000721). The relaxed volume is 7.4% smaller. In the measured cell, the relaxed fractional coordinates put every atom but H within 0.16 Å of its measured place, and every H within 0.43 Å. A measured place of H is often rough, above all where it was found with X-rays, which hardly see H and put it too near the atom that it is bonded to."], "notes_on_the_results": {"notes": ["DFT reaches this structure both by itself and after a learned potential has taken the relaxation's first steps. No distortion of lower symmetry was looked for, except any that an order of spins or orbitals brings, so the crystal may be unstable against one.", "Its volume ends 7% smaller than in the measured structure from which it began. The calculation leaves out thermal and zero-point expansion.", "The strongest bonds, judged by their lengths, form separate C₁₆H₁₂O₂ groups, and the shortest contact between those is H–H at 2.18 Å. Between atoms other than H it is C–O at 3.18 Å.", "No moments survive from a start with parallel spins.", "The band gap is indirect, from the zone-boundary point k = (0, 0, 0.5) to a point near k = (0.47, 0.43, −0.02). The least direct gap lies at a point near k = (0.47, 0.43, −0.13). Here k is in the reciprocal axes of the conventional cell."]}, "run_times": {"relaxation_and_ground_state": ["The learned potential PET-MAD, first guess at the structure, which DFT may not use (60 atoms): 34 s on 4 vCPUs (AMD EPYC).", "r²SCAN+rVV10 single point, 2 runs (60 atoms, 18 k-points, spin-polarised): 26 to 32 s each on 16 vCPUs (Intel Xeon).", "r²SCAN+rVV10 relaxation, 4 runs (60 atoms): from 23 s (12 k-points, 9 steps) to 51 s (18 k-points, 12 steps) on 16 vCPUs (Intel Xeon), summing to 2.2 min.", "r²SCAN+rVV10 single point with band energies, 3 runs (60 atoms, 18 k-points): from 13 s (bands at 14 k-points) to 84 s (bands at 63 k-points) on 16 vCPUs (Intel Xeon), summing to 2.7 min.", "Together these used 96 vCPU-minutes."]}}